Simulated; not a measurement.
{"formula": "TiFeCoAl", "space_group": "F-43m", "property": "lattice thermal conductivity", "of": {"temperature_K": 600}, "method": {"name": "the phonons' Boltzmann equation with three-phonon, four-phonon and isotope scattering, and wave-like tunnelling between branches, on forces from r²SCAN", "program": "The DFT code, phono3py 4.13 and FourPhonon 1.3, with our own scripts for the force constants", "known_error": "In our test of r²SCAN near 300 K on 44 crystals that are bonded in three dimensions, it lay typically 13% above single crystals' measured values and 50% above polycrystals', and one in ten was off by a factor of 2."}, "notes": ["The conductivity is a mean over directions, for the perfect lattice as it is at 0 K, whether or not that survives to this temperature.", "The force constants were fitted to the forces in 84 randomly displaced supercells, with Born charges found by perturbation theory with r²SCAN.", "The strongest bonds set the cubic forces' share, which says little of a loosely held atom.", "The carriers' medians are weighted by the heat that each mode carries, and that of the free path needn't be the product of the other two. These medians follow whichever modes still carry the heat, so more scattering can raise them.", "Branches are counted from the lowest at each wavevector.", "The phonons' mesh has 3,375 wavevectors, and a listed mode's share of the heat is that of all its equivalent wavevectors together. The modes nearest Γ also stand for the longer waves that the mesh misses, so their shares, and those of the lowest frequencies, depend on the mesh.", "The grains' walls are taken to scatter every phonon.", "The crystal is taken as perfectly ordered, and any mixing of its elements on one kind of site, as in a solid solution, would usually lower the conductivity, and greatly if their masses differ widely.", "Wavevectors q are in the reciprocal axes of the conventional cell.", "The remaining notes are on the crystal's structure and ground state.", "In an intermetallic compound, boride, carbide or silicide of a transition metal, the gap in r²SCAN can be too wide as well as too narrow."], "values": {"conductivity_W_per_m_K": 34, "isotopically_pure_conductivity_W_per_m_K": 37, "conductivity_in_100_nm_grains_W_per_m_K": 24, "frequency_below_which_heat_is_carried_in_100_nm_grains_cm-1": {"50%": 201, "90%": 292}, "percent_of_heat_by_the_lowest_three_branches_in_100_nm_grains": 66, "lattice_thermal_diffusivity_mm2_per_s": 10, "isochoric_heat_capacity_MJ_per_m3_K": 3.33, "heat_carriers": {"median_free_path_nm": 26, "median_speed_km_per_s": 3.6, "median_lifetime_ps": 9.1, "percent_of_heat_capacity_that_carries_half_the_heat": 7.2}, "frequency_below_which_heat_is_carried_cm-1": {"50%": 189, "90%": 282}, "percent_of_heat_by_frequency_cm-1": {"0 to 50": 4, "50 to 100": 17, "100 to 150": 12, "150 to 200": 23, "200 to 250": 23, "250 to 300": 14, "300 to 350": 5, "over 350": 2}, "percent_of_heat_by_branch": {"1": 19, "2": 23, "3": 29, "4": 7, "5": 3, "6": 3, "7 to 12": 15}, "modes_that_carry_the_most_heat": [{"branch": 3, "at": "q = (1/15, 1/15, 1/15)", "equivalent_wavevectors": 8, "frequency_cm-1": 52, "speed_km_per_s": 7.7, "lifetime_ps": 53, "percent_of_heat": 3.3}, {"branch": 3, "at": "q = (2/15, 0, 0)", "equivalent_wavevectors": 6, "frequency_cm-1": 60, "speed_km_per_s": 7.6, "lifetime_ps": 40, "percent_of_heat": 1.8}, {"branch": 3, "at": "q = (1/3, 1/5, 1/15)", "equivalent_wavevectors": 48, "frequency_cm-1": 166, "speed_km_per_s": 6.1, "lifetime_ps": 9.2, "percent_of_heat": 1.4}, {"branch": 3, "at": "q = (1/5, 1/15, 1/15)", "equivalent_wavevectors": 24, "frequency_cm-1": 98, "speed_km_per_s": 7.3, "lifetime_ps": 10, "percent_of_heat": 1.4}, {"branch": 2, "at": "q = (1/15, 1/15, 1/15)", "equivalent_wavevectors": 8, "frequency_cm-1": 31, "speed_km_per_s": 4.7, "lifetime_ps": 52, "percent_of_heat": 1.2}, {"branch": 1, "at": "q = (1/15, 1/15, 1/15)", "equivalent_wavevectors": 8, "frequency_cm-1": 31, "speed_km_per_s": 4.7, "lifetime_ps": 52, "percent_of_heat": 1.2}, {"branch": 3, "at": "q = (2/5, 4/15, 2/15)", "equivalent_wavevectors": 48, "frequency_cm-1": 201, "speed_km_per_s": 5.1, "lifetime_ps": 11, "percent_of_heat": 1.2}, {"branch": 1, "at": "q = (1/5, 1/15, 1/15)", "equivalent_wavevectors": 24, "frequency_cm-1": 60, "speed_km_per_s": 4.5, "lifetime_ps": 24, "percent_of_heat": 1.2}], "heat_capacity_weighted_anharmonic_linewidth_percent_of_frequency": 0.37, "cubic_forces_at_classical_thermal_displacements_percent_of_harmonic": 12, "four_phonon_percent_of_heat_carrying_phonons_scattering": 13, "tunnelling_percent_of_conductivity": 0}, "structure": {"cell": {"a": 5.761}, "sites": [["Ti", "4a", 0, 0, 0], ["Fe", "4c", 0.25, 0.25, 0.25], ["Co", "4d", 0.75, 0.75, 0.75], ["Al", "4b", 0.5, 0.5, 0.5]], "relaxed_in": "r²SCAN", "starting_structure": "a calculated one from the Materials Project"}, "ground_state": {"method": "r²SCAN", "program": "dft", "energy_above_hull_meV_per_atom": 0, "magnetic_order": "none"}, "notes_on_the_results": {"notes": ["The conductivity would be 20% higher without four-phonon scattering, and 2% lower in the relaxation-time approximation.", "Our own correction for the longest sound waves, which phono3py's mesh samples poorly, gives 5% of the conductivity.", "By the fitted force constants, the lowest optical mode at Γ is 284 cm⁻¹, with 67% of its kinetic energy on Co, 17% on Fe and 15% on Ti; and the lowest mode of the waves that double the cell, at L, is 195 cm⁻¹, moving the atoms mostly across the wavevector, with 51% of its kinetic energy on Co, 32% on Ti and 16% on Fe. A mode can be low because its atoms are heavy, so these shares needn't show which atom is held most loosely.", "A separate calculation of its harmonic spectrum, by frozen waves, found no imaginary mode at its own wavevectors."]}, "run_times": {"this_property": ["Drawing of randomly displaced supercells: 1 s on 4 vCPUs (AMD EPYC).", "r²SCAN single point, 38 runs: from 19 s (16 atoms, 96 k-points) to 2.6 min (28 atoms, 54 k-points) on 4 vCPUs, summing to 34 min.", "r²SCAN single point, 47 runs: from 9 s (20 atoms, 72 k-points) to 2.4 min (32 atoms, 120 k-points) on 16 vCPUs, summing to 19 min.", "r²SCAN single point, 3 runs (32 atoms): from 3 s (50 k-points) to 3 s (60 k-points) on one H100 GPU, summing to 10 s.", "r²SCAN DFPT permittivity and Born charges with their ground state (4 atoms, 9×9×9 k-mesh, 16×16×16 k-mesh for the density and further k-points of its own for the field's response): 26 s on 16 vCPUs (AMD EPYC).", "phono3py and FourPhonon, phonon Boltzmann transport with three-phonon scattering and randomly sampled four-phonon processes, after a fit of force constants to given forces (4 atoms, 3,375 three-phonon q-points): 87 s on 16 vCPUs (Intel Xeon).", "Together these used 7.7 vCPU-hours and 10 s of an H100."]}}